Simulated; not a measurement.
{"formula": "Ag3Au4Zn4", "space_group": "P-1", "property": "plasma frequency and Fermi velocity", "method": {"name": "r²SCAN", "program": "The DFT code and BoltzTraP2 26.3.1", "known_error": "In our tests on 28 metals, its plasma frequencies missed the measured ones by 13% in the median and were mostly too high, most of all in the magnets Fe and FeSn, at 1.7 and 2.6 times the measured."}, "notes": ["BoltzTraP2 interpolated the bands from 13834 irreducible k-points. The sums over the Fermi surface are at 300 K, without spin–orbit coupling. The plasma frequency is Drude's, unscreened. All electrons are taken to have one mean free path λ, which isn't calculated. Correlations that make electrons heavier are left out."], "values": {"plasma_frequency_eV": 6.76, "rms_fermi_velocity_1e5_m_per_s": 10.7, "resistivity_times_mean_free_path_1e-16_ohm_m2": 12.0, "lowest_plasma_frequency_eV": 6.22, "highest_plasma_frequency_eV": 7.42, "resistivity_times_mean_free_path_along_best_axis_1e-16_ohm_m2": 10.1, "resistivity_times_mean_free_path_along_worst_axis_1e-16_ohm_m2": 14.1}, "structure": {"cell": {"a": 5.046, "b": 5.034, "c": 7.245, "alpha": 78.64, "beta": 86.55, "gamma": 84.39}, "sites": [["Ag", "1a", 0, 0, 0], ["Ag", "2i", 0.0662, 0.4276, 0.2], ["Au", "2i", 0.2153, 0.8623, 0.4166], ["Au", "2i", 0.4568, 0.2902, 0.8901], ["Zn", "2i", 0.2663, 0.3341, 0.5505], ["Zn", "2i", 0.4044, 0.8252, 0.7582]], "relaxed_in": "r²SCAN", "starting_structure": "a calculated one from the Alexandria database"}, "ground_state": {"method": "r²SCAN", "program": "dft", "energy_above_hull_meV_per_atom": 32, "magnetic_order": "none"}, "notes_on_the_results": {"notes": ["The plasma frequency is 7.42 eV at 23° from b, 6.58 at 24° from [1−10] and 6.22 at 20° from the normal to the ab plane, with a root mean square of 6.76. On their own k-mesh, these sums have 0.25 states per eV and atom at the Fermi level.", "The resistivity times λ is 10.1 × 10⁻¹⁶ Ω m² at 20° from b, 12.6 at 19° from the normal to the bc plane and 14.1 at 16° from the normal to the ab plane, with a harmonic mean of 12.0."]}, "run_times": {"this_property": ["r²SCAN single point with band energies, 25 runs (11 atoms, 280 k-points): from 45 s (bands at 217 k-points) to 5.4 min (bands at 922 k-points) on 4 vCPUs, summing to 54 min.", "r²SCAN single point with band energies, 2 runs (11 atoms, 280 k-points): 3 s (bands at 320 k-points) and 3 s (bands at 811 k-points) on one H100 GPU.", "r²SCAN single point with band energies (11 atoms, 280 k-points, bands at 320 k-points): 28 s on 16 vCPUs (AMD EPYC).", "BoltzTraP2, band interpolation and Boltzmann transport, 3 runs (11 atoms, 6 bands): from 13 s (217 irreducible k-points) to 19 s (1,622 irreducible k-points) on 4 vCPUs (Intel Xeon), summing to 46 s.", "BoltzTraP2, band interpolation and Boltzmann transport, 2 runs (11 atoms, 6 bands): 58 s (4,682 irreducible k-points) and 9.5 min (13,834 irreducible k-points) on 32 vCPUs.", "Together these used 9.4 vCPU-hours and 7 s of an H100."]}}